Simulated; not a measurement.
{"material": "P2₁/m Pt₆Si₅(001) on P4/mcc NbTe₄(110)", "family": "joints between two conductors", "design": {"substrate": "NbTe4", "film": "Pt6Si5", "fit": 1}, "method": "One abrupt interface between two stoichiometric slabs in vacuum, at 0 K, with the film strained to the substrate. Indices are on the axes of each space group's standard setting. Each crystal was relaxed beforehand in r²SCAN+rVV10 in VASP. The learned potential PET-MAD ranked its faces and endings, and with D3 chose the arrangement, and but for magnetic metals and some other magnets set the film's thinning and inner displacements and each slab's far face, which DFT holds as they are. r²SCAN+rVV10 in our DFT code (PAW, 480 eV, dipole correction) relaxed up to 6 Å on each side of the interface, and the same atoms of each slab alone, for up to three pairs of endings. The values are those of the pair with the highest work of separation less the cost of its two cuts, which is the potential's less what the bare slabs gain in DFT.", "check_against_measurements": {"summary": "The works were compared with published values for 30 pairs. The 6 pairs of solid elements, whose values rest on estimated surface energies, were 0.27 J/m² off (root mean square), but the 24 of a metal on a carbide, nitride or boride, mostly measured as liquid drops and then raised by 28% (the median by which the solid metals' calculated surface energies exceed their liquids' measured surface tensions), were 1.3 J/m² too high on average, and their differences hardly beat predicting none (1.15 against 1.26 J/m²). The work functions of 41 faces, nearly all of elements, were 0.31 eV off, and 0.11 eV too low on average. Works between other compounds, and the distance, are unchecked. About a fifth of the library was added after this comparison: most of its magnets, ordered alloys and semimetals, every crystal of over 24 atoms, and those with Pr, Nd or a noble gas.", "properties": {"work of separation": {"bar": "missed, with an error in a change of 1.18 J/m², against a bar of 0.45 and 1.44 for predicting no change", "least_change_taken_as_resolved": "1.45 J/m²"}, "contact potential": {"bar": "missed, with an error in a change of 0.41 eV, against a bar of 0.30 and 0.82 for predicting no change", "least_change_taken_as_resolved": "0.45 eV"}}}, "warnings": ["Nothing tests how far the two crystals would react in time, or whether this interface could be grown. Other faces, endings or oxygen contents can give very different values."], "caution": "Some of these results are doubtful; see the notes after them.", "substrate": {"formula": "NbTe4", "space_group": "P4/mcc", "lattice_lengths_A": [6.55, 6.55, 6.895], "face": "(110)", "cells_in_the_ending": 1, "outer_planes_before_relaxing": "Te₂, Te₂ at 1.3 Å, Nb₂ at 2.2 Å", "on_the_relaxed_bare_face": "each element's outermost atom lies at a depth of 0.0 Å for Te and 2.2 Å for Nb", "bare_work_function_eV": 3.95}, "film": {"formula": "Pt6Si5", "space_group": "P2_1/m", "lattice_lengths_A": [6.174, 3.518, 15.455], "face": "(001)", "cells_in_the_ending": 1, "outer_planes_before_relaxing": "Pt, PtSi at 0.4 Å, Si at 1.7 Å, PtSi at 2.6 Å", "on_the_relaxed_bare_face": "each element's outermost atom lies at a depth of 0.0 Å for Pt and 0.1 Å for Si", "note": "The lattice lengths are the unstrained crystal's, and the bare levels the strained film's.", "bare_work_function_eV": 5.19}, "fit": "6 cells of Pt₆Si₅(001) on 2 of NbTe₄(110), with [010] along [001], in 127.7 Å² and 192 atoms; the film is strained by +0.0% and −2.0% in the plane and +1.0% along its normal", "values": {"work_of_separation_J_per_m2": 1.15, "shortest_distance_across_A": 2.62, "contact_potential_eV": 1.24}, "standard_errors": {}, "definitions": {"work_of_separation_J_per_m2": "The energy to part the interface into two relaxed slabs, with the film still strained.", "shortest_distance_across_A": "The shortest distance between an atom of the substrate and one of the film.", "contact_potential_eV": "The film's work function less the substrate's, on the bare faces that join."}, "search": ["the learned potential PET-MAD, with D3's dispersion, relaxed 30 placings of 3 pairs of endings, and has a work of separation of 1.19 J/m² for this one", "NbTe₄ ends, before relaxing and in one cell of its face, in Te₂, Te₂ at 1.3 Å, Nb₂ at 2.2 Å", "Pt₆Si₅ ends, before relaxing and in one cell of its face, in Pt, PtSi at 0.4 Å, Si at 1.7 Å, PtSi at 2.6 Å"], "other_endings": ["in the same DFT with Pt₆Si₅ ending in PtSi, Pt at 0.4 Å, Pt at 2.0 Å, PtSi at 2.3 Å, which ranks 0.27 J/m² behind: contact potential +1.26 eV and work of separation 1.02 J/m², with a bare work function of 5.22 eV for Pt₆Si₅ and Si–Te nearest across (its joined cell's furthest atom, of Te, moved 1.35 Å; less sure, for a rearranged joined cell)", "in the same DFT with Pt₆Si₅ ending in Si, PtSi at 0.8 Å, Pt₂ at 2.5 Å, which ranks 0.32 J/m² behind: contact potential +1.00 eV and work of separation 0.96 J/m², with a bare work function of 4.96 eV for Pt₆Si₅ and Si–Te nearest across (its joined cell's furthest atom, of Si, moved 2.27 Å; less sure, for a rearranged joined cell and the start of a reaction or of mixing)"], "bonding": "shortest distance across 2.62 Å (Pt–Te, the film's atom first); contacts within 1.17 times their covalent radii and 0.7 Å of both atoms' shortest: Pt–Te 12.5 per nm² at 2.62–3.05 Å, Si–Te 1.6 per nm² at 2.90 Å", "structure": {"cell_A": [[6.895, 0.0, 0.0], [0.0, 18.525, 0.0], [0.0, 0.0, 43.2]], "symbols": "Te Te Te Te Nb Nb Te Te Te Te Te Te Te Te Nb Nb Te Te Te Te Te Te Te Te Nb Nb Te Te Te Te Te Te Te Te Nb Nb Te Te Te Te Te Te Te Te Nb Nb Te Te Te Te Te Te Te Te Nb Nb Te Te Te Te Pt Si Pt Si Pt Si Pt Pt Si Si Pt Pt Si Si Pt Pt Si Pt Si Pt Si Pt Pt Si Pt Si Pt Si Pt Pt Si Si Pt Pt Si Si Pt Pt Si Pt Si Pt Si Pt Pt Si Pt Si Pt Si Pt Pt Si Si Pt Pt Si Si Pt Pt Si Pt Si Pt Si Pt Pt Si Pt Si Pt Si Pt Pt Si Si Pt Pt Si Si Pt Pt Si Pt Si Pt Si Pt Pt Si Pt Si Pt Si Pt Pt Si Si Pt Pt Si Si Pt Pt Si Pt Si Pt Si Pt Pt Si Pt Si Pt Si Pt Pt Si Si Pt Pt Si Si Pt Pt Si Pt Si Pt Si Pt", "substrate_atoms": 60, "positions_from_the_learned_potential_A": [[0.0, 8.68, 7.17], [3.45, 0.59, 7.17], [0.0, 1.97, 8.15], [3.45, 7.3, 8.15], [5.18, 0.0, 9.4], [1.73, 0.0, 9.4], [0.0, 7.03, 10.09], [3.45, 2.23, 10.08], [6.89, 0.85, 11.57], [3.45, 8.41, 11.58], [6.89, 3.74, 11.65], [3.44, 5.53, 11.65], [0.0, 6.79, 13.0], [3.45, 2.47, 13.0], [5.17, 4.63, 13.84], [1.72, 4.63, 13.84], [0.0, 2.47, 14.69], [3.45, 6.79, 14.69], [6.89, 5.49, 16.01], [3.45, 3.82, 16.02], [6.89, 8.42, 16.35], [3.45, 0.96, 16.04], [6.89, 2.1, 17.65], [3.44, 7.01, 17.64], [4.85, 0.02, 18.23], [2.04, 0.02, 18.23], [6.89, 6.91, 19.54], [3.44, 2.21, 19.92], [6.89, 18.45, 20.02], [3.44, 8.0, 20.48], [0.0, 17.94, 7.17], [3.45, 9.85, 7.17], [0.0, 11.23, 8.15], [3.45, 16.57, 8.15], [5.18, 9.26, 9.4], [1.73, 9.26, 9.4], [0.0, 16.29, 10.09], [3.45, 11.49, 10.08], [6.89, 10.11, 11.57], [3.45, 17.67, 11.58], [6.89, 13.0, 11.65], [3.44, 14.79, 11.65], [0.0, 16.06, 13.0], [3.45, 11.73, 13.0], [5.17, 13.89, 13.84], [1.72, 13.89, 13.84], [0.0, 11.73, 14.69], [3.45, 16.06, 14.69], [6.89, 14.73, 16.05], [3.45, 12.99, 16.0], [0.0, 17.59, 16.4], [3.44, 10.08, 16.36], [6.89, 11.4, 17.75], [3.45, 16.17, 17.51], [5.16, 9.21, 18.48], [1.73, 9.21, 18.48], [6.88, 14.18, 20.35], [3.45, 11.46, 19.61], [6.89, 10.03, 20.62], [3.43, 17.07, 20.28], [6.88, 11.52, 36.03], [6.89, 15.37, 35.89], [5.17, 13.79, 35.83], [5.16, 11.79, 34.45], [6.89, 10.19, 33.53], [5.16, 14.58, 33.63], [5.16, 11.9, 32.01], [6.88, 14.2, 31.91], [6.89, 10.42, 31.08], [5.16, 13.51, 30.21], [5.16, 11.21, 29.25], [6.89, 14.92, 29.18], [6.89, 12.62, 28.22], [5.16, 15.7, 27.34], [5.24, 11.94, 26.51], [6.88, 14.25, 26.43], [6.89, 11.5, 24.77], [5.18, 15.91, 24.88], [6.89, 14.25, 24.04], [6.89, 12.36, 22.51], [5.09, 10.87, 22.79], [5.23, 14.71, 22.38], [6.88, 5.35, 36.03], [6.89, 9.2, 35.89], [5.17, 7.61, 35.83], [5.16, 5.62, 34.45], [6.89, 4.01, 33.53], [5.16, 8.4, 33.63], [5.16, 5.73, 32.01], [6.88, 8.03, 31.91], [6.89, 4.24, 31.08], [5.16, 7.34, 30.21], [5.16, 5.03, 29.25], [6.89, 8.75, 29.18], [6.89, 6.44, 28.22], [5.16, 9.53, 27.34], [5.18, 5.73, 26.47], [6.88, 8.07, 26.45], [6.89, 5.42, 24.68], [5.09, 9.79, 24.93], [6.89, 8.04, 24.09], [6.89, 6.25, 22.34], [5.18, 4.65, 22.47], [5.22, 8.55, 22.5], [6.88, 17.7, 36.03], [6.89, 3.02, 35.89], [5.17, 1.44, 35.83], [5.16, 17.97, 34.45], [6.89, 16.36, 33.53], [5.16, 2.23, 33.63], [5.16, 18.08, 32.01], [6.88, 1.85, 31.91], [6.89, 16.59, 31.08], [5.16, 1.16, 30.21], [5.16, 17.38, 29.25], [6.89, 2.57, 29.18], [6.89, 0.27, 28.22], [5.16, 3.35, 27.34], [5.08, 18.08, 26.52], [6.88, 1.83, 26.39], [6.89, 18.01, 24.93], [5.19, 3.59, 24.82], [6.89, 2.1, 23.83], [6.89, 0.09, 22.6], [5.22, 17.01, 22.74], [5.03, 2.35, 22.27], [3.44, 11.52, 36.03], [3.45, 15.37, 35.89], [1.72, 13.79, 35.83], [1.72, 11.79, 34.45], [3.44, 10.19, 33.53], [1.72, 14.58, 33.63], [1.72, 11.9, 32.01], [3.44, 14.2, 31.91], [3.44, 10.42, 31.08], [1.72, 13.51, 30.21], [1.72, 11.21, 29.25], [3.44, 14.92, 29.18], [3.44, 12.62, 28.22], [1.71, 15.7, 27.34], [1.63, 11.94, 26.51], [3.44, 14.19, 26.4], [3.44, 11.82, 24.89], [1.69, 15.91, 24.88], [3.44, 14.33, 23.92], [3.44, 12.38, 22.4], [1.8, 10.87, 22.79], [1.65, 14.71, 22.38], [3.44, 5.35, 36.03], [3.45, 9.2, 35.89], [1.72, 7.61, 35.83], [1.72, 5.62, 34.45], [3.44, 4.01, 33.53], [1.72, 8.4, 33.63], [1.72, 5.73, 32.01], [3.44, 8.03, 31.91], [3.44, 4.24, 31.08], [1.72, 7.34, 30.21], [1.72, 5.03, 29.25], [3.44, 8.75, 29.18], [3.44, 6.44, 28.22], [1.71, 9.53, 27.34], [1.68, 5.73, 26.48], [3.44, 8.03, 26.44], [3.44, 5.38, 24.78], [1.78, 9.79, 24.93], [3.44, 8.09, 24.05], [3.44, 6.21, 22.54], [1.7, 4.65, 22.47], [1.66, 8.55, 22.5], [3.44, 17.7, 36.03], [3.45, 3.02, 35.89], [1.72, 1.44, 35.83], [1.72, 17.97, 34.45], [3.44, 16.36, 33.53], [1.72, 2.23, 33.63], [1.72, 18.08, 32.01], [3.44, 1.85, 31.91], [3.44, 16.59, 31.08], [1.72, 1.16, 30.21], [1.72, 17.38, 29.25], [3.44, 2.57, 29.18], [3.44, 0.27, 28.22], [1.71, 3.35, 27.34], [1.8, 18.08, 26.52], [3.44, 1.92, 26.42], [3.44, 17.69, 24.81], [1.68, 3.59, 24.82], [3.44, 1.98, 24.02], [3.44, 0.02, 22.63], [1.67, 17.01, 22.73], [1.85, 2.35, 22.26]], "relaxed_positions_A": [[0.0, 8.68, 7.17], [3.45, 0.59, 7.17], [0.0, 1.97, 8.15], [3.45, 7.3, 8.15], [5.18, 0.0, 9.4], [1.73, 0.0, 9.4], [0.0, 7.03, 10.09], [3.45, 2.23, 10.08], [6.89, 0.85, 11.57], [3.45, 8.41, 11.58], [6.89, 3.74, 11.65], [3.44, 5.53, 11.65], [0.0, 6.79, 13.0], [3.45, 2.47, 13.0], [5.17, 4.63, 13.84], [1.72, 4.63, 13.84], [0.0, 2.47, 14.69], [3.45, 6.79, 14.69], [6.89, 5.51, 16.0], [3.45, 3.84, 15.99], [6.89, 8.48, 16.49], [3.44, 0.94, 16.18], [6.89, 2.06, 17.72], [3.44, 7.06, 17.65], [4.93, -0.11, 18.23], [1.96, -0.11, 18.23], [6.89, 6.99, 19.64], [3.44, 2.16, 20.39], [6.89, 18.77, 20.13], [3.44, 7.95, 20.6], [0.0, 17.94, 7.17], [3.45, 9.85, 7.17], [0.0, 11.23, 8.15], [3.45, 16.57, 8.15], [5.18, 9.26, 9.4], [1.73, 9.26, 9.4], [0.0, 16.29, 10.09], [3.45, 11.49, 10.08], [6.89, 10.11, 11.57], [3.45, 17.67, 11.58], [6.89, 13.0, 11.65], [3.44, 14.79, 11.65], [0.0, 16.06, 13.0], [3.45, 11.73, 13.0], [5.17, 13.89, 13.84], [1.72, 13.89, 13.84], [0.0, 11.73, 14.69], [3.45, 16.06, 14.69], [6.89, 14.67, 16.02], [3.45, 12.94, 15.98], [-0.0, 17.56, 16.37], [3.44, 10.03, 16.44], [6.89, 11.36, 17.73], [3.44, 16.09, 17.53], [5.11, 9.24, 18.63], [1.78, 9.24, 18.63], [6.89, 14.34, 20.5], [3.44, 11.49, 19.68], [6.89, 10.11, 20.76], [3.44, 17.12, 20.29], [6.89, 11.56, 36.14], [6.9, 15.41, 35.99], [5.17, 13.83, 35.94], [5.17, 11.83, 34.56], [6.89, 10.23, 33.63], [5.17, 14.62, 33.73], [5.17, 11.94, 32.11], [6.89, 14.24, 32.02], [6.89, 10.46, 31.19], [5.17, 13.55, 30.31], [5.17, 11.24, 29.36], [6.89, 14.96, 29.28], [6.89, 12.66, 28.32], [5.16, 15.74, 27.45], [5.21, 11.99, 26.63], [6.89, 14.29, 26.51], [6.89, 11.66, 24.91], [5.16, 15.97, 24.99], [6.89, 14.36, 24.08], [6.89, 12.42, 22.6], [5.09, 10.92, 22.9], [5.16, 14.77, 22.46], [6.89, 5.39, 36.14], [6.9, 9.24, 35.99], [5.17, 7.65, 35.94], [5.17, 5.66, 34.56], [6.89, 4.05, 33.63], [5.17, 8.44, 33.73], [5.17, 5.77, 32.11], [6.89, 8.07, 32.02], [6.89, 4.28, 31.19], [5.17, 7.38, 30.31], [5.17, 5.07, 29.36], [6.89, 8.78, 29.28], [6.89, 6.48, 28.32], [5.16, 9.57, 27.45], [5.22, 5.79, 26.6], [6.89, 8.11, 26.53], [6.89, 5.44, 24.83], [5.16, 9.82, 25.02], [6.89, 8.09, 24.17], [6.89, 6.28, 22.51], [5.18, 4.71, 22.66], [5.2, 8.59, 22.57], [6.89, 17.74, 36.14], [6.9, 3.06, 35.99], [5.17, 1.48, 35.94], [5.17, 18.01, 34.56], [6.89, 16.4, 33.63], [5.17, 2.27, 33.73], [5.17, 18.12, 32.11], [6.89, 1.89, 32.02], [6.89, 16.63, 31.19], [5.17, 1.2, 30.31], [5.17, 17.42, 29.36], [6.89, 2.61, 29.28], [6.89, 0.31, 28.32], [5.16, 3.39, 27.45], [5.11, 18.15, 26.62], [6.89, 1.92, 26.54], [6.89, 17.89, 25.03], [5.17, 3.63, 24.95], [6.89, 2.05, 24.13], [6.89, 0.11, 22.74], [5.22, 17.06, 22.83], [5.16, 2.4, 22.45], [3.44, 11.56, 36.14], [3.45, 15.41, 35.99], [1.73, 13.83, 35.94], [1.72, 11.83, 34.56], [3.44, 10.23, 33.63], [1.72, 14.62, 33.73], [1.72, 11.94, 32.11], [3.44, 14.24, 32.02], [3.45, 10.46, 31.19], [1.72, 13.55, 30.31], [1.72, 11.24, 29.36], [3.45, 14.96, 29.28], [3.44, 12.66, 28.32], [1.72, 15.74, 27.45], [1.68, 11.99, 26.62], [3.44, 14.26, 26.51], [3.44, 11.77, 24.99], [1.73, 15.97, 24.99], [3.44, 14.35, 24.08], [3.44, 12.42, 22.56], [1.79, 10.92, 22.9], [1.72, 14.77, 22.46], [3.44, 5.39, 36.14], [3.45, 9.24, 35.99], [1.73, 7.65, 35.94], [1.72, 5.66, 34.56], [3.44, 4.05, 33.63], [1.72, 8.44, 33.73], [1.72, 5.77, 32.11], [3.44, 8.07, 32.02], [3.45, 4.28, 31.19], [1.72, 7.38, 30.31], [1.72, 5.07, 29.36], [3.45, 8.78, 29.28], [3.44, 6.48, 28.32], [1.72, 9.57, 27.45], [1.67, 5.79, 26.6], [3.44, 8.08, 26.54], [3.44, 5.47, 24.96], [1.73, 9.82, 25.02], [3.44, 8.18, 24.17], [3.44, 6.24, 22.71], [1.71, 4.71, 22.66], [1.69, 8.59, 22.57], [3.44, 17.74, 36.14], [3.45, 3.06, 35.99], [1.73, 1.48, 35.94], [1.72, 18.01, 34.56], [3.44, 16.4, 33.63], [1.72, 2.27, 33.73], [1.72, 18.12, 32.11], [3.44, 1.89, 32.02], [3.45, 16.63, 31.19], [1.72, 1.2, 30.31], [1.72, 17.42, 29.36], [3.45, 2.61, 29.28], [3.44, 0.31, 28.32], [1.72, 3.39, 27.45], [1.77, 18.15, 26.62], [3.44, 1.96, 26.51], [3.44, 17.81, 24.9], [1.72, 3.63, 24.95], [3.44, 2.01, 24.1], [3.44, 0.09, 22.63], [1.67, 17.06, 22.83], [1.72, 2.4, 22.45]], "largest_force_eV_per_A": 0.058}, "notes_on_the_results": {"warnings": ["The joined cell has rearranged, moving an atom of Te in NbTe₄ by 2.3 Å, and another search could end elsewhere.", "The crystals have begun to react or mix, and the values include that. These atoms have lost at least half of their shortest bonds to their own crystal, and are bonded to the other: 1 Te of NbTe₄ (from Te to Pt)."]}, "run_times": ["structure search with the learned potential PET-MAD and D3 (192 atoms): 638 s on 16 vCPUs (AMD EPYC).", "r²SCAN+rVV10 relaxation of a slab in our DFT code, 7 runs (60 to 192 atoms): 73 to 1,620 s each on 16 vCPUs (Intel Xeon).", "r²SCAN+rVV10 single point of a slab in our DFT code, 3 runs (192 atoms): 311 to 655 s each on 60 vCPUs (AMD EPYC, Intel Xeon).", "r²SCAN+rVV10 single point of a slab in our DFT code, 4 runs (60 to 132 atoms): 95 to 550 s each on 16 vCPUs (Intel Xeon)."]}